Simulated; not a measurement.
{"formula": "MnSe", "space_group": "P4/nmm", "property": "effective masses", "method": {"name": "r²SCAN+rVV10 without spin–orbit coupling or phonons, as the bare bands' conductivity masses, averaged over each edge's carriers at 300 K", "program": "The DFT code and BoltzTraP2 26.3.1", "known_error": "We have no test on magnets, whose masses depend strongly on the functional."}, "notes": ["A carrier's mass is the harmonic mean over directions.", "The distance to the next band is the least at one k-point, among the states within 0.1 eV of the edge.", "The moments are held in their order, which a real crystal may have lost at 300 K. Another order, even of nearly the same energy, can halve or double a heavy mass.", "The remaining notes are on the crystal's structure and ground state.", "Without a U, the gap in r²SCAN+rVV10 of a compound with moments on an open d shell can be several times too narrow.", "r²SCAN+rVV10 can choose the wrong magnetic order, or give one to a crystal that really has none."], "caution": "The crystal's structure or ground state is in some doubt; see the notes after the results.", "values": {"electron_mass_mₑ": 1.2, "electron_masses_by_direction_mₑ": {"in the ab plane": 1.3, "along c": 1.1}, "electron_density_of_states_mass_mₑ": 2.1, "effective_density_of_conduction_states_at_300_K_per_cm3": 7.5e+19, "conduction_bottom_at": "M", "distance_to_the_next_conduction_band_of_its_spin_eV": 0.0, "hole_mass_mₑ": 0.91, "hole_masses_by_direction_mₑ": {"in the ab plane": 1.1, "along c": 0.67}, "hole_density_of_states_mass_mₑ": 1.5, "effective_density_of_valence_states_at_300_K_per_cm3": 4.5e+19, "valence_top_at": "R", "distance_to_the_next_valence_band_of_its_spin_eV": 0.54}, "structure": {"origin_choice": 2, "cell": {"a": 4.218, "c": 5.204}, "sites": [["Mn", "2a", 0.75, 0.25, 0], ["Se", "2c", 0.25, 0.25, 0.2668]], "relaxed_in": "r²SCAN+rVV10", "starting_structure": "a calculated one from the Materials Project"}, "ground_state": {"method": "r²SCAN+rVV10", "program": "dft", "energy_above_hull_meV_per_atom": 53, "magnetic_order": "antiferromagnetic"}, "notes_on_the_results": {"notes": ["Two bands of one spin meet at the conduction bottom, to within 5 meV.", "The remaining notes are on the crystal's structure and ground state.", "The crystal's relaxation moved far from the starting structure.", "The crystal lies 53 meV per atom above another structure of this formula, one from the Materials Project in space group P6_3/mmc."]}, "run_times": {"this_property": ["r²SCAN+rVV10 single point with band energies, 2 runs (4 atoms, 512 k-points, spin-polarised): 17 s (bands at 32 k-points) and 22 s (bands at 70 k-points) on 4 vCPUs.", "r²SCAN+rVV10 single point with band energies, 4 runs (4 atoms, 512 k-points, spin-polarised): from 10 s to 14 s (both of those: bands at 320 k-points) on 16 vCPUs (AMD EPYC), summing to 47 s.", "BoltzTraP2, band interpolation and Boltzmann transport (4 atoms, 10 bands, 597 irreducible k-points): 34 s on 4 vCPUs (Intel Xeon).", "Together these used 17 vCPU-minutes."]}}